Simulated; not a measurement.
{"formula": "K2GeI2Cl2", "space_group": "I4/mmm", "property": "effective masses", "method": {"name": "r²SCAN+rVV10 without spin–orbit coupling or phonons, as the bare bands' conductivity masses, averaged over each edge's carriers at 300 K", "program": "The DFT code and BoltzTraP2 26.3.1", "known_error": "In our tests against HSE06 with spin–orbit coupling, r²SCAN's mean masses were 8% off for the electrons of 12 semiconductors and 13% off for the holes of nine, which were mostly too light."}, "notes": ["A carrier's mass is the harmonic mean over directions.", "The distance to the next band is the least at one k-point, among the states within 0.1 eV of the edge.", "Spin–orbit coupling on its heavy atoms can change the masses markedly.", "Values are capped at 50 mₑ. A heavier mass is only rough, and the interpolation's noise can make it far too light.", "Coordinates of k are in the reciprocal axes of the conventional cell.", "The remaining notes are on the crystal's structure and ground state.", "The gap of a halide in r²SCAN+rVV10 is typically 25 to 35% too narrow, by our tests."], "structure": {"cell": {"a": 5.177, "c": 17.541}, "sites": [["K", "4e", 0, 0, 0.3727], ["Ge", "2a", 0, 0, 0], ["I", "4e", 0, 0, 0.1701], ["Cl", "4c", 0, 0.5, 0]], "relaxed_in": "r²SCAN+rVV10", "starting_structure": "a calculated one from the Open Quantum Materials Database"}, "values": {"electron_mass_mₑ": 0.32, "electron_masses_by_direction_mₑ": {"in the ab plane": 0.22, "along c": 3.8}, "electron_density_of_states_mass_mₑ": 0.77, "effective_density_of_conduction_states_at_300_K_per_cm3": 1.7e+19, "conduction_bottom_at": "zone-boundary point k = (0.5, 0.5, 0)", "distance_to_the_next_conduction_band_eV": 0.0, "hole_mass_mₑ": 0.23, "hole_masses_by_direction_mₑ": {"in the ab plane": 0.16, "along c": "over 50"}, "hole_density_of_states_mass_mₑ": 0.79, "effective_density_of_valence_states_at_300_K_per_cm3": 1.8e+19, "valence_top_at": "zone-boundary point k = (0.5, 0.5, 0)", "distance_to_the_next_valence_band_eV": 1.41}, "ground_state": {"method": "r²SCAN+rVV10", "program": "dft", "energy_above_hull_meV_per_atom": 29, "magnetic_order": "none"}, "notes_on_the_results": {"notes": ["Holes, whose edge lies at the zone-boundary point k = (0.5, 0.5, 0): 0.16 mₑ in the ab plane and 1900 along c, with a harmonic mean of 0.23. Their density-of-states mass, with all bands and valleys, is 0.79 mₑ. At the edge's own wavevector, the next band lies 1.51 eV lower. Among the states within 0.1 eV of the edge, that vertical distance falls to about 1.41 eV."]}, "run_times": {"this_property": ["r²SCAN+rVV10 single point with band energies, 2 runs (7 atoms, 75 k-points): 6 s (bands at 1 k-point) and 13 s (bands at 30 k-points) on 4 vCPUs (Intel Xeon).", "r²SCAN+rVV10 single point with band energies, 5 runs (7 atoms, 75 k-points): from 6 s (bands at 216 k-points) to 12 s (bands at 320 k-points) on 16 vCPUs (Intel Xeon), summing to 50 s.", "BoltzTraP2, band interpolation and Boltzmann transport (7 atoms, 3 bands, 567 irreducible k-points): 11 s on 4 vCPUs (Intel Xeon).", "Together these used 15 vCPU-minutes."]}}